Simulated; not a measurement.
{"formula": "PbTiO3", "space_group": "C2/m", "property": "relaxed structure and formation energy", "method": {"name": "r²SCAN+rVV10", "program": "dft", "known_error": "On layered crystals in our tests, it missed measured formation enthalpies by 0.08 eV per atom and volumes by 1.9% on average. Its competing phases and elements may have used any of our builds. Put on one zero, their energies agreed within 0.13 meV per atom in nine of ten, but about one magnetic run in fifty ended in another state."}, "notes": ["A learned potential took the relaxation's first steps, and DFT finished it. No distortion of lower symmetry was looked for, except any that an order of spins or orbitals brings, so the crystal may be unstable against one.", "The values with spin–orbit coupling rest on a further run, with no atom moved. All the others leave it out. In our tests on four compounds of Pb, formation energies lay 0.12 eV per atom below measured enthalpies on average without the coupling, and 0.03 below with it.", "The hull is built from a list of measured and predicted phases of these elements, in the same method. Most of those were relaxed by a learned potential and then loosely by DFT, which in a few left the potential's cell as it was.", "In our tests the cohesive energies of 22 transition metals missed by 0.4 eV per atom on average, and a compound carries its elements' errors in proportion.", "Without spin–orbit coupling, which lowers free atoms of Tl, Pb, Bi and Po, the cohesive energy is too high.", "A label such as O1 counts that element's sites, in the structure's order.", "The formation energy is relative to fcc Pb, ω-Ti (lower in r²SCAN+rVV10 than its usual form) and O₂ molecules.", "The gap in r²SCAN+rVV10 is typically 20 to 30% too narrow, by our tests.", "With spin–orbit coupling a gap in r²SCAN+rVV10 is usually too narrow, so it needn't be nearer the real one than the gap without."], "caution": "Some of these results are doubtful; see the notes after them.", "values": {"formation_energy_eV_per_atom": -2.475, "energy_above_hull_meV_per_atom": 127, "cohesive_energy_eV_per_atom": 5.79, "band_gap_eV": 2.74, "gap_is_direct": false, "least_direct_gap_eV": 2.96, "density_g_per_cm3": 6.57, "volume_Å3_per_atom": 15.32, "magnetic_order": "none", "formation_energy_with_spin_orbit_eV_per_atom": -2.413, "band_gap_with_spin_orbit_eV": 2.54, "least_direct_gap_with_spin_orbit_eV": 2.8, "dimensions_of_bonding": 2, "is_polar": false, "nearest_neighbours_Å": {"Ti–O": 1.78, "Pb–O": 2.4}, "neighbours": {"Pb": "6 O at 2.40 to 2.95 Å", "Ti": "5 O at 1.78 to 2.12 Å [distorted TiO₅ square pyramid]", "O1": "3 Ti (2 at 1.92 and 1 at 2.12 Å) and 1 Pb at 2.95 Å", "O2": "1 Ti at 1.78 Å and 3 Pb (2 at 2.50 and 1 at 2.80 Å)", "O3": "1 Ti at 1.80 Å and 2 Pb at 2.40 Å"}, "shortest_distances_of_other_pairs_Å": {"Ti–Ti": 3.19, "Pb–Pb": 3.51, "Pb–Ti": 3.75}, "lowest_mixture_of_other_formulas": [{"formula": "PbTi3O7", "space_group": "P2_1/m", "share_of_atoms": 0.7, "formation_energy_eV_per_atom": -3.03, "structure_is_from": "the Materials Project"}, {"formula": "Pb15TiO17", "space_group": "Pmm2", "share_of_atoms": 0.3, "formation_energy_eV_per_atom": -1.468, "structure_is_from": "the Materials Project"}], "energy_above_that_mixture_meV_per_atom": 86}, "measured": ["Measured on PbTiO3 (P4mm): density 7.9 g/cm³ (single crystal).", "Measured on PbTiO3 (tetragonal, P4mm): density 7.999 g/cm³ (single crystal).", "Measured on PbTiO3 (macedonite, P4mm): formation enthalpy -1198.7 kJ/mol (298.15 K).", "Measured on PbTiO3 (P4mm): formation enthalpy -1195 kJ/mol (298 K).", "Measured on TiPbO3 (P4mm): volume 12.63 Å³/atom (diffraction).", "Measured on TiPbO3 (P4mm): volume 12.68 Å³/atom (298 K, diffraction).", "Measured on TiPbO3 (P4mm): volume 12.62 Å³/atom (298 K, diffraction)."], "structure": {"cell": {"a": 13.929, "b": 3.514, "c": 6.817, "beta": 113.31}, "sites": [["Pb", "4i", 0.1072, 0, 0.308], ["Ti", "4i", 0.3415, 0, 0.1669], ["O", "4i", 0.1814, 0, 0.9575], ["O", "4i", 0.3224, 0, 0.4108], ["O", "4i", 0.4804, 0, 0.2355]], "relaxed_in": "r²SCAN+rVV10", "before_relaxation": {"source": "a calculated one from the Alexandria database", "space_group": "C2/m", "cell": {"a": 13.985, "b": 3.562, "c": 7.042, "beta": 112.86}, "sites": [["Pb", "4i", 0.1086, 0, 0.3192], ["Ti", "4i", 0.3416, 0, 0.1632], ["O", "4i", 0.1807, 0, 0.9579], ["O", "4i", 0.3225, 0, 0.4017], ["O", "4i", 0.4817, 0, 0.2338]]}}, "notes_on_the_results": {"notes": ["In a separate calculation of its elastic constants at 0 K, a strain lowered the structure's energy, so it came out mechanically unstable. These values are for it undistorted.", "Through its 6 O, Pb shares edges with 4 Pb and 1 Ti, and corners with 6 Ti. Through its 5 O, Ti shares edges with 1 Pb and 2 Ti, and corners with 6 Pb and 2 Ti (Ti–O–Ti 132°).", "The strongest bonds, judged by their lengths, form layers, and the shortest contact between those is Pb–O at 2.80 Å.", "The crystal lies 127 meV per atom above another structure of this formula, a measured one (COD 2107521) in space group P4mm. That structure has a formation energy of −2.602 eV per atom and 12.7 Å³ per atom, and is listed with 5 atoms in its primitive cell. On its own mesh of k-points, that structure's gap is 2.2 eV in r²SCAN+rVV10.", "No moments survive from a start with parallel spins.", "The band gap is indirect, from the zone-boundary point k = (0.5, 0.5, 0) to the zone-boundary point k = (1, 0, −0.5). The least direct gap lies at a point near k = (0.92, 0.41, −0.01). Here k is in the reciprocal axes of the conventional cell."]}, "run_times": {"relaxation_and_ground_state": ["The learned potential PET-MAD, first guess at the structure, which DFT may not use (10 atoms): 12 s on 4 vCPUs (AMD EPYC).", "r²SCAN+rVV10 single point, 2 runs (10 atoms): 7 s (48 k-points) and 10 s (64 k-points, spin-polarised) on 4 vCPUs (AMD EPYC).", "r²SCAN+rVV10 relaxation, 2 runs (10 atoms): 9 s (288 k-points, 2 steps) and 16 s (64 k-points, 9 steps) on 16 vCPUs (AMD EPYC).", "r²SCAN+rVV10 single point with band energies (10 atoms, 64 k-points, bands at 112 k-points): 8 s on 16 vCPUs (AMD EPYC).", "r²SCAN+rVV10 single point with band energies, 2 runs (10 atoms, 64 k-points): 8 s (bands at 15 k-points) and 9 s (bands at 35 k-points) on 4 vCPUs (AMD EPYC).", "r²SCAN+rVV10+SOC single point with band energies, 2 runs (10 atoms, 48 k-points): 5 s (bands at 12 k-points) and 9 s (with a search for the band edges over many further k-points) on 16 vCPUs (AMD EPYC).", "Together these used 16 vCPU-minutes."]}}